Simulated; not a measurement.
{"property": "capture of carriers at a defect's level", "host": "β-Si₃N₄", "formula": "Si3N4", "space_group": "P6_3/m", "defect": "Pt on a site of Si", "symbol": "Pt_Si", "level": "(0/-1)", "series": ["Capture at the levels of Pt_Si in β-Si₃N₄", "Capture at the (0/-1) level of Pt_Si in β-Si₃N₄, alone and with a neighbouring defect", "Capture at the (0/-1) level of defects on a site of Si in β-Si₃N₄", "Capture at the (0/-1) level of Pt on a cation's site, in several hosts"], "method": "Every value is calculated by DFT, and not measured, in our plane-wave PAW DFT code. Each is under its method's name: the screened hybrid HSE06; DD-r²SCAN, which is r²SCAN with a share of 1/ε∞ = 0.248 of unscreened exact exchange; the middle-range hybrid HISS; or plain r²SCAN, whose gap is too narrow. The cell has 168 sites, on r²SCAN's lattice, with one mean-value k-point and smooth cutoffs centred on 480 eV (HSE06 and HISS) and 570 eV (DD-r²SCAN and r²SCAN). Each charge's start came from a search of many sites, shapes and spins in r²SCAN and HSE06. HSE06 relaxed those starts. To find two states that a downhill path joins, one charge's structure is then given the other charge and relaxed. Each method relaxed both states at those spins, and followed each along the line through the minima, with closed shells kept unpolarised. Lower electronic states were searched for at both minima's structures, and not at the other points. The points take a looser SCF tolerance than the default, which moved a test's energy by under 0.2 meV. Where the carrier leaves its orbital on the defect, the difference of the two curves is extended as a straight line. Levels have Kumagai and Oba's correction (Phys. Rev. B 89, 195205), and count from that method's own band edges. The ions beyond the cell are added, as a second vibration that a point charge displaces, to the relaxation energies, Huang–Rhys factors, light, barriers and cross-sections. Cross-sections follow Alkauskas, Yan and Van de Walle (Phys. Rev. B 90, 075202), on each method's anharmonic curves. All take HSE06's electron–phonon coupling with the bands within 26 meV of the edge, uncorrected for the cell's charge, and a point charge's Sommerfeld factor at HSE06's harmonic mean mass. That analysis is by our own code. There is no spin–orbit coupling, dispersion term, vibrational entropy or narrowing of the gap by vibrations.", "lab_check": {"result": "This kind missed most of the marks that were set before it was compared with measurements. Only its levels passed. The figures are HSE06's, mostly for Si, Ge and GaN, and no gate oxide or silicon nitride was checked.", "levels": "Passed in HSE06 and DD-r²SCAN, and missed in the other two. 55 of 57 were found, and missed by 0.13 eV on average (10% of the gap), and by up to 0.67. DD-r²SCAN's missed by 0.13, HISS's by 0.18 and r²SCAN's by 0.28. Differences within a host missed by 0.14 eV, which is 90% of their mean size, though those over 0.2 eV had the right sign in 93% of pairs. The only three in oxides (Ga₂O₃ and ZnO) were all about 0.4 eV too shallow (34 to 71% of their depth). HSE06's gaps of GaN and AlN are 8% too narrow, and the other hybrids' 5 to 16% too wide. Oxides' gaps may be further off.", "relaxation_energies": "Missed. 20 were too large by 0.17 eV on average (53% of the measured mean), as an offset and not a factor, and the other hybrids' were larger still. In GaN about 0.07 eV of that comes from how the measured ones are defined. Changes within a host were good to 28%, and those over 0.1 eV had the right sign in 96% of pairs. Ten phonon energies were 37% too low, largely as they leave out the ions beyond the cell.", "light": "Missed. All 16 energies were too low, by 0.45 eV on average (17%; DD-r²SCAN's missed by 12% and HISS's by 11%) and by up to 1.3 in ZnO, though changes over 0.2 eV within a host all had the right sign. Ten widths in GaN were within 11% on average, but their order was unreliable.", "cross_sections": "Missed badly. 30 of 44 got a value. The 16 that release under three times their relaxation energy were off by a median factor of 10, and by up to 10⁵. The other 14 were off by a median factor of about 6,000, and by up to 10¹⁰ or more, nearly all too low, as were all 7 at attractive centres.", "barriers": "Missed. The cross-sections' own had a value for only 11, which missed by 0.02 eV on average, or as much as their size. Of the 16 classical barriers on the curves, 8 were under 0.1 eV, and the rest were 0.12 to 2.3 eV. So a high barrier or a small cross-section here doesn't show that the real capture is slow."}, "known_error": "A random sample, of 69 levels of 25 defects, was repeated in HSE06 in a cell about twice as large, at one k-point. In gaps over 2 eV the levels moved by 0.3% of the gap on average, the relaxation energies by 1.5% of their mean and the barriers by 5% of theirs. In narrower gaps those were 1.3%, 7% and 27%, the last mostly in a few cases. Cross-sections typically moved under twofold, but at worst by over 10⁵ (in Ge). By the later, fuller set of those repeats, about one in nine distances between the minima, and one in seven Huang–Rhys factors, moved by 10% or more. Searching 26 crossings in all coordinates changed their barriers by about 20% of their mean, and lowered 5 by over 0.1 eV. In a small cell, VASP's HSE06 repeated 172 sums of the two relaxation energies to 0.3% of their mean in the wider gaps, and to 0.5% in the narrower. In one more it ended in another electronic state, and was 55% higher. A barrier that rests on an extended curve is rough. Searching 47 defects again, with three times the random moves, found a state that was over 0.1 eV lower at 5 of their 154 stable charges (3%), all in oxides.", "definitions": "Q is the mass-weighted distance along the straight line from the higher charge's minimum (x = 0) to the lower's (x = 1). A charge's relaxation energy is its energy at the other's structure above its own minimum. Its phonon energy is from the cell's curvature along Q about that minimum, and its Huang–Rhys factor counts the phonons in its relaxation. A barrier on the curves is the least classical energy at which the two states meet, with the carrier at its band's edge. Tunnelling or a crossing off the line can make a real activation energy far lower, and a repulsive centre's field adds to it. Marcus's is (released − λ)²/4λ, for the mean relaxation energy λ, where the two are within twofold. A capture is inverted if it releases more than the final charge's relaxation energy. Light's energies are vertical ones, between the level and that band's edge. They're given where they lie in the gap and both charges keep the carrier on the defect, and don't show that it glows. A width is at half height, for a Gaussian. It takes one vibration along the line for all those in the cell, and so is narrower than they would give wherever soft and stiff ones both take part. A cross-section is for direct capture by many phonons alone, into one final structure, and is the coefficient over √(3kT/m), with the density-of-states mass. It leaves out capture through excited or hydrogen-like states, other vibrations, Auger capture and light, so a real one can be far larger. The carrier is taken to be in its band, though many oxides trap holes by themselves. A host's atom between the sites, with an empty site beside it, has sometimes just swung aside by about 1 Å, with its bonds whole. A small v is a vacancy.", "notes_with_values_in_HSE06_unless_they_name_another_method": ["Some of these results are doubtful; see the notes after them."], "band_gap_eV": {"HSE06": 5.77, "DD-r²SCAN": 6.95, "HISS": 6.62, "r²SCAN": 4.99}, "level_above_valence_band_eV": {"HSE06": 2.06, "DD-r²SCAN": 2.44, "HISS": 2.37, "r²SCAN": 1.58}, "distance_between_the_minima_u½Å": {"HSE06": 3.26, "DD-r²SCAN": 3.28, "HISS": 3.23, "r²SCAN": 3.28}, "longest_move_of_an_atom_Å": {"HSE06": 0.29, "DD-r²SCAN": 0.27, "HISS": 0.27, "r²SCAN": 0.28}, "part_of_each_relaxation_energy_from_ions_beyond_the_cell_eV": 0.21, "states": [{"charge": 0, "net_spin_μB": 0, "structure_in_HSE06": "One Pt lies 0.43 Å from a 4-fold site of Si, with 5 N at 1.86 to 2.43 Å.", "relaxation_energy_eV": {"HSE06": 0.79, "DD-r²SCAN": 0.82, "HISS": 0.86, "r²SCAN": 0.73}, "phonon_energy_meV": {"HSE06": 24, "DD-r²SCAN": 25, "HISS": 26, "r²SCAN": 23}, "Huang_Rhys_factor": {"HSE06": 26.0, "DD-r²SCAN": 27.0, "HISS": 27.0, "r²SCAN": 24.0}}, {"charge": -1, "net_spin_μB": 1, "structure_in_HSE06": "One Pt lies 0.41 Å from a 4-fold site of Si, with 5 N at 1.97 to 2.52 Å.", "relaxation_energy_eV": {"HSE06": 0.79, "DD-r²SCAN": 0.84, "HISS": 0.87, "r²SCAN": 0.74}, "phonon_energy_meV": {"HSE06": 26, "DD-r²SCAN": 27, "HISS": 28, "r²SCAN": 25}, "Huang_Rhys_factor": {"HSE06": 24.0, "DD-r²SCAN": 25.0, "HISS": 25.0, "r²SCAN": 23.0}}], "electron_capture": {"reaction": "Pt_Si(0) + e⁻ → Pt_Si(-1)", "centre": "neutral", "energy_released_eV": {"HSE06": 3.71, "DD-r²SCAN": 4.51, "HISS": 4.25, "r²SCAN": 3.41}, "barrier_on_the_curves_eV": {"HSE06": "not found, as the level stops moving", "DD-r²SCAN": "not found, as the level stops moving", "HISS": "not found, as the level stops moving", "r²SCAN": "not found, as the level stops moving"}, "Marcus's_barrier_eV": {"HSE06": "over 2.5", "DD-r²SCAN": "over 2.5", "HISS": "over 2.5", "r²SCAN": 2.44}, "emitted_light_eV": {"HSE06": 2.92, "DD-r²SCAN": 3.67, "HISS": 3.38, "r²SCAN": 2.67}, "its_width_at_0_K_eV": {"HSE06": 0.43, "DD-r²SCAN": 0.44, "HISS": 0.44, "r²SCAN": 0.43}, "absorbed_light_that_frees_the_carrier_eV": {"HSE06": 4.5, "DD-r²SCAN": 5.33, "HISS": 5.12, "r²SCAN": 4.14}, "no_cross_section": "The curves give none."}, "hole_capture": {"reaction": "Pt_Si(-1) + h⁺ → Pt_Si(0)", "centre": "attractive", "energy_released_eV": {"HSE06": 2.06, "DD-r²SCAN": 2.44, "HISS": 2.37, "r²SCAN": 1.58}, "Marcus's_barrier_eV": {"HSE06": 0.51, "DD-r²SCAN": 0.78, "HISS": 0.66, "r²SCAN": 0.24}, "emitted_light_eV": {"HSE06": 1.27, "DD-r²SCAN": 1.62, "HISS": 1.51, "r²SCAN": 0.85}, "its_width_at_0_K_eV": {"HSE06": 0.44, "DD-r²SCAN": 0.45, "HISS": 0.45, "r²SCAN": 0.43}, "absorbed_light_that_frees_the_carrier_eV": {"HSE06": 2.85, "DD-r²SCAN": 3.28, "HISS": 3.24, "r²SCAN": 2.32}, "doubts_on_the_cross_section": "With the coupling at Pt_Si(-1) instead, HSE06 gives 2.3e-19 cm². An attractive centre often captures much faster through its hydrogen-like states.", "direct_multiphonon_cross_section_at_300_K_cm²": {"HSE06": 1.6e-17, "DD-r²SCAN": 9.5e-20, "HISS": 5.5e-19, "r²SCAN": 3.3e-15}, "its_range_among_the_hybrids_in_decades": 2.2, "in_HSE06": {"coupling_eV_per_u½Å": 0.046, "coupling_taken_at": "Pt_Si(0)", "Sommerfeld_factor_at_300_K": 21.0, "coefficient_at_300_K_cm³_per_s": 1.9e-10, "cross_section_cm²": {"150 K": 1.7e-17, "450 K": 2.3e-17}, "its_activation_energy_near_300_K_eV": 0.01}}, "agreement_between_methods": {"the_level_lies": {"in the gap's lower half": "HSE06, DD-r²SCAN, HISS and r²SCAN"}, "the_electron's_capture_is": {"inverted": "HSE06, DD-r²SCAN, HISS and r²SCAN"}, "the_hole's_capture_is": {"inverted": "HSE06, DD-r²SCAN, HISS and r²SCAN"}, "range_of_λ_among_the_hybrids_as_percent_of_its_mean": 9}, "atoms_in_HSE06": {"orbital_that_takes_the_carrier": "By Löwdin's projections at x = 0.5 and one k-point, which can make like atoms differ, it has 41% on Pt1 (mostly d), 21% on N3 (mostly p), 12% on N1 (mostly p) and 6% on N2 (mostly p), and 1% on the half of the atoms that is furthest from the defect.", "bonds_and_near_distances_that_change_most_Å_from_0_to_-1": ["N3–Pt1 2.010 → 2.117", "N1–Pt1 1.864 → 1.966", "N5–Pt1 2.427 → 2.523", "Si1–N3 1.722 → 1.664", "Si3–N1 1.700 → 1.655", "Si2–N2 1.722 → 1.679"], "columns": "atom | place at x = 0, in Å from the defect's middle | move to x = 1, in Å | moments at x = 0 and 1, in μB | Bader charges likewise", "nearest_atoms": ["Pt1 | 0.00 0.00 0.00 | -0.02 0.06 -0.17 | 0.00 0.53 | 1.13 0.94", "N1 | -0.60 -1.76 0.00 | 0.02 -0.01 0.28 | 0.00 0.05 | -1.84 -2.04", "N2 | 0.57 1.12 -1.57 | -0.02 0.11 -0.12 | 0.00 0.01 | -1.96 -2.09", "N3 | 0.57 1.12 1.57 | 0.08 -0.20 0.08 | 0.00 0.18 | -1.96 -2.08", "N4 | -1.85 0.88 0.00 | 0.00 0.06 -0.03 | 0.00 0.03 | -1.95 -1.99", "N5 | 2.09 -1.24 0.00 | 0.04 -0.03 -0.01 | 0.00 0.01 | -2.23 -2.27", "Si1 | -0.24 0.40 2.91 | 0.01 -0.07 0.03 | 0.00 0.02 | 3.18 3.19", "Si2 | -0.24 0.40 -2.91 | -0.01 0.03 -0.03 | 0.00 0.02 | 3.18 3.18", "Si3 | -2.24 -2.21 0.00 | 0.07 0.03 0.06 | 0.00 0.01 | 3.20 3.20"]}, "curves_in_HSE06": {"columns": "x | Q in u½Å | the cell's energy in eV above its own minimum, of Pt_Si(0) | of Pt_Si(-1). Brackets mark a point that the curve leaves out, as one charge's electrons are changing their state there or before it, and a dash one that wasn't obtained.", "points": ["-1.68 | -5.48 | 2.613 | –", "-1.26 | -4.10 | 1.412 | (2.503)", "-0.85 | -2.77 | 0.616 | (1.614)", "-0.45 | -1.47 | 0.166 | 1.040", "0.00 | 0.00 | 0.000 | 0.588", "0.25 | 0.81 | 0.044 | 0.371", "0.50 | 1.63 | 0.165 | 0.184", "0.75 | 2.44 | 0.346 | 0.051", "1.00 | 3.26 | 0.581 | 0.000", "1.43 | 4.64 | 1.152 | 0.180", "1.77 | 5.76 | 1.857 | 0.613", "2.14 | 6.98 | 2.924 | 1.396", "2.55 | 8.32 | (4.377) | 2.583"]}, "host_crystal": {"primitive_cell_Å": ["0.0000 0.0000 -2.9061", "3.8027 -6.5865 0.0000", "-7.6055 0.0000 0.0000"], "supercell_matrix": [[0, 2, 1], [0, 1, -1], [-4, -1, 0]], "nearest_image_Å": 13.2, "means_over_directions_in_r²SCAN": {"optical_permittivity": 4.02, "static_permittivity": 7.75, "mean_longitudinal_optical_phonon_meV": 130}, "masses_of_one_band_and_valley_in_HSE06": {"electron": {"density_of_states": 0.71, "harmonic_mean": 0.47}, "hole": {"density_of_states": 1.0, "harmonic_mean": 0.96}}}, "notes_on_the_results": {"notes_with_values_in_HSE06_unless_they_name_another_method": ["At the other charge's structure Pt_Si(0) has a lower electronic state than the one whose values are given: by 0.13 eV in DD-r²SCAN (net spin 2 μB), 0.07 eV in HISS (net spin 2 μB) and 0.06 eV in r²SCAN (net spin 0 μB).", "In HSE06, DD-r²SCAN, HISS and r²SCAN the level stops moving along the line before it reaches the conduction band. An excited state, which an extended curve may follow, or other motions could still take it there, so this doesn't show that electrons are captured slowly."]}, "run_times": ["HSE06 relaxation and search for lower electronic states in our DFT code, 3 runs (168 atoms): 21 to 25 s each on one H200.", "HSE06 in our DFT code: both charges' relaxations, the points of both curves, and the searches for lower electronic states (168 atoms): 186 s on one H200.", "HSE06 relaxation of the perfect supercell, and band edges in the primitive cell, in our DFT code (168 atoms): 27 s on one H200.", "HSE06 electron–phonon couplings with the band edges in our DFT code (168 atoms): 84 s on one H200.", "DD-r²SCAN in our DFT code: both charges' relaxations, the points of both curves, and the searches for lower electronic states (168 atoms): 289 s on one H200.", "DD-r²SCAN relaxation of the perfect supercell, and band edges in the primitive cell, in our DFT code (168 atoms): 15 s on one H200.", "HISS in our DFT code: both charges' relaxations, the points of both curves, and the searches for lower electronic states (168 atoms): 246 s on one H200.", "HISS relaxation of the perfect supercell, and band edges in the primitive cell, in our DFT code (168 atoms): 37 s on one H200.", "r²SCAN in our DFT code: both charges' relaxations, the points of both curves, and the searches for lower electronic states (168 atoms): 586 s on 32 vCPUs (AMD EPYC).", "r²SCAN relaxation of the perfect supercell, and band edges in the primitive cell, in our DFT code (168 atoms): 10 s on 32 vCPUs (AMD EPYC)."]}